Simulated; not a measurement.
{"formula": "Ba2F5", "space_group": "Ibam", "property": "surface energy and work function", "of": {"face": "(0 1 0)", "termination": "F, with Ba at 1.64 Å beneath it as cut"}, "method": {"name": "r²SCAN on a slab", "program": "dft", "known_error": "In our r²SCAN tests on four faces of Fe and Ni, work functions were 0.25 to 1.0 eV too low, and Fe's mean surface energy matched measurement; other magnets' are untested."}, "notes": ["The slab was started in the crystal's magnetic order, and no other was tried at the face.", "The surface stress is rough: in our test on one face of a metal, it went from 0.8 to 1.9 N/m with the mesh and the thickness.", "The moments are sizes, for each element's outermost atoms, however deep those lie. Each is within a sphere whose radius is about 0.4 of its atom's shortest bond, so a change in that bond at the face changes the value by that alone.", "The cut breaks 23.2 Ba–F (2.85 Å) bonds per nm², for the two new faces together.", "The slab is bare and stoichiometric. A learned potential (PET-OMat) chose its cut and starting positions, from which r²SCAN relaxed it. A reconstruction may have been missed, and no other thickness was tried.", "The remaining notes are on the crystal's structure and ground state.", "r²SCAN can give a metal moments that are too large, or that the real one lacks, and can choose the wrong order."], "caution": "Some of these results are doubtful; see the notes after them.", "values": {"surface_energy_J_per_m2": 0.37, "work_function_eV": 7.89, "tensile_surface_stress_averaged_over_directions_N_per_m": -0.3, "outer_atoms_move_out_from_slab_middle_A": {"F": -0.14}, "moment_within_spheres_of_topmost_atoms_μB": {"F": 0.48}, "their_moment_within_spheres_in_the_crystal_μB": {"F": 0.33}}, "structure": {"cell": {"a": 6.994, "b": 13.759, "c": 4.93}, "sites": [["Ba", "8j", 0.231, 0.3824, 0], ["F", "4a", 0, 0, 0.25], ["F", "8g", 0, 0.2369, 0.25], ["F", "8j", 0.1428, 0.5748, 0]], "relaxed_in": "r²SCAN", "starting_structure": "a calculated one from the Alexandria database", "slab": {"atoms": 28, "thickness_A": 13.8, "surface_cell": {"a": 4.93, "b": 6.99, "gamma": 90.0}}}, "ground_state": {"method": "r²SCAN", "program": "dft", "energy_above_hull_meV_per_atom": 19, "magnetic_order": "ferromagnetic", "kind_of_order_is_decided_in_this_method": false}, "notes_on_the_results": {"notes": ["The atoms of so soft a crystal can stay where the learned potential left them, with forces under the limit, so the outer atoms' moves are unsure.", "Another cut of this face gives 0.47 J/m².", "The remaining notes are on the crystal's structure and ground state.", "The magnetic order is undecided, since the lowest states are too close to rank with confidence.", "The crystal's carriers and moments are those of holes in its anions' p bands. A functional without exact exchange spreads such holes too far, and so can a hybrid on the same symmetric structure. A real crystal would probably trap them, on single anions or in bonds between two, and not be a magnetic metal."]}, "run_times": {"this_property": ["The learned potential PET-OMat, first guess at the structure, which DFT may not use (14 atoms): 8 s on 4 vCPUs (AMD EPYC).", "The learned potential PET-OMat, screening and relaxations of candidate slabs, 3 runs (at most 96 atoms): from 84 s (1 face) to 5.0 min (13 faces) on 16 vCPUs (Intel Xeon), summing to 8.3 min.", "r²SCAN relaxation in a fixed cell, 5 runs (spin-polarised, cell with vacuum): from 2.0 min (28 atoms, 48 k-points, 7 steps) to 17 min (84 atoms, 15 k-points, 11 steps) on 16 vCPUs (Intel Xeon), summing to 29 min.", "r²SCAN single point, 10 runs (spin-polarised): from 29 s (14 atoms, 11×11×11 k-mesh) to 15 min (84 atoms, 35 k-points, cell with vacuum) on 16 vCPUs (Intel Xeon), summing to 35 min.", "r²SCAN single point with band energies (42 atoms, 56 k-points, bands at 20 k-points, spin-polarised, cell with vacuum): 7.3 min on 16 vCPUs (Intel Xeon).", "Together these used 21 vCPU-hours.", "These runs were for 5 cuts of its faces together."]}}